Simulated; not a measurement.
{"molecule": "As(OH)3", "what": "The cross section and rate for the ionisation of trihydroxyarsine by electrons, with its polarisability, in the gas", "formula": "H3AsO3", "ligands": {"OH": "hydroxo"}, "about": "Each species is calculated as one molecule in vacuum, in its lowest form found. Molecules are chosen to fill series, and some have never been made.", "series": ["The ions of M(OH)3, in the gas", "The ions of AsX3, in the gas", "The ions of AsH₃₋ₙ(OH)ₙ, in the gas", "The ions of As(OH)ₙ, in the gas"], "method": {"structure": "The lowest form found of the neutral, a singlet, from starts that the learned potential OrbMol-v2 proposed. It was relaxed in ωB97X-D3(BJ), in PySCF.", "cross_section": "The binary-encounter-Bethe (BEB) model of Kim and Rudd (Phys. Rev. A 50, 3954), a formula with no fitted constant, on the binding and kinetic energies of Hartree–Fock orbitals from PySCF 2.15.1. Those are in def2-TZVP. The level with the largest share (93%) of the orbital that ωB97X-D3(BJ)'s ion lacks is moved to ωB97M-V's vertical ionisation energy, as is any that lies above that, and the others keep Hartree–Fock's energies, which are often too deep. The rates depend strongly on those levels, so they're rougher than the peak. It's the total over all the ions that a collision gives, but leaves out excitation followed by autoionisation. Orbitals of like energies are listed together. Atoms beyond Ne have that basis uncontracted, and SBKJC core potentials, after Huo and Kim (Chem. Phys. Lett. 319, 576). Ionisation from those cores is left out.", "on_G₀W₀'s_levels": "The same sum, on ωB97X-D3(BJ)'s orbitals in that basis, with their binding energies from PySCF's G₀W₀ (density-fitted, by analytic continuation), and with no level moved. Each estimates a band of the photoelectron spectrum, without spin–orbit coupling, though beyond about 20 eV a real band often breaks up into satellites. Levels that DFT puts deeper than 40 eV only keep DFT's energies, and are marked so. A level's make-up is Löwdin's, in the free atoms' orbitals.", "dipole_and_polarisability": "ωB97M-V without its VV10 term, in PySCF, with all electrons in x2c-TZVPPall and diffuse functions. The polarisability is the electronic part alone, from the dipole in small static fields."}, "checks_against_measurements": ["On 13 measured peak cross sections of main-group molecules (etchants, CO2 and halides of Si, Ga, Ge and Sn), BEB on Hartree–Fock's levels is off by a mean of 1.54 Å² (20.6%), and it misses the limits that were set beforehand (20% in values, 50% in their differences, and 85% of those with the right sign). Its mean signed error is -9.8%, and its largest is 3.71 Å². Its differences between related molecules are 38% off, and 10 of the 11 that are clearly not zero have the right sign. On those 13, BEB on G₀W₀'s levels is off by 22.7%, and misses the limits too. On 7 more (alcohols, oxides of nitrogen and C2H2), which are too few to judge, the two are off by 12.5% and 20.6%, or 16.1% and 19.5% with a rough value for SiMe4.", "The rates, and the cross sections away from the peak, aren't checked.", "On 240 measured photoelectron bands up to 20 eV, of 50 small closed-shell molecules with no metal (matched in order), G₀W₀ is off by a mean of 0.24 eV (1.6%) and at most 1.0 eV, which passes the limit of 3% that was set beforehand. On 58 measured first bands of closed shells, many with heavy atoms, G₀W₀ is off by a mean of 0.15 eV (1.3%) and at most 0.5 eV, which passes the limit of 3% that was set beforehand. Radicals' aren't checked.", "On 16 measured polarisabilities (of hydrides, halides, three metallocenes and OsO4), ωB97M-V is off by a mean of 0.31 Å³ (3.6%), which passes the limit of 6% that was set beforehand, as do its trends. It had no case like this one, so this counts as unchecked."], "vertical_ionisation_energy_eV": {"ωB97M-V": 10.7, "PBE0-D3(BJ)": 10.54, "r²SCAN-D4": 10.36, "B2GP-PLYP-D3(BJ)": 10.73, "CCSD(T)": 10.79}, "Hartree–Fock_orbitals_[binding_eV,kinetic_eV,electrons]": [[11.2, 35.3, 2, "moved to the ionisation energy"], [13.5, 63.9, 2], [13.9, 61.6, 2], [14.4, 59.0, 2], [15.3, 57.1, 2], [16.1, 49.7, 2], [16.6, 56.0, 2], [18.8, 49.1, 2], [19.4, 47.7, 2], [22.7, 35.4, 2], [36.1, 73.2, 4], [37.6, 63.9, 2], [559.8, 794.5, 6]], "BEB_cross_section_Å²": {"12 eV": 0.138, "15 eV": 0.589, "20 eV": 2.03, "30 eV": 4.63, "50 eV": 7.12, "70 eV": 7.96, "100 eV": 8.1, "200 eV": 6.86, "500 eV": 4.24, "1000 eV": 2.62}, "its_peak": {"eV": 90, "Å²": 8.13}, "BEB_rate_coefficient_for_Maxwellian_electrons_m³_per_s": {"kT = 2 eV": {"value": 9.5e-17, "with_the_methods'_highest_and_lowest_ionisation_energies": [9.1e-17, 1.1e-16]}, "kT = 3 eV": {"value": 9.4e-16, "with_the_methods'_highest_and_lowest_ionisation_energies": [9.2e-16, 1e-15]}, "kT = 5 eV": {"value": 7.4e-15, "with_the_methods'_highest_and_lowest_ionisation_energies": [7.3e-15, 7.8e-15]}, "kT = 10 eV": {"value": 4.5e-14, "with_the_methods'_highest_and_lowest_ionisation_energies": [4.5e-14, 4.6e-14]}}, "on_G₀W₀'s_levels": {"G₀W₀_levels_[binding_eV,kinetic_eV,electrons,make-up]": [[10.8, 42.9, 2, "46% O 2p, 28% As 4p"], [11.8, 65.0, 2, "98% O 2p"], [12.4, 61.3, 2, "92% O 2p"], [12.8, 59.2, 2, "97% O 2p"], [13.7, 58.3, 2, "84% O 2p"], [14.4, 49.6, 2, "78% O 2p"], [15.0, 55.6, 2, "72% O 2p"], [17.5, 49.9, 2, "71% O 2p"], [18.0, 48.6, 2, "70% O 2p"], [20.8, 35.6, 2, "48% O 2p, 38% As 4s"], [31.1, 73.8, 4, "75% O 2s"], [32.3, 62.2, 2, "65% O 2s"], [523.2, 793.8, 6, "100% O 1s", "DFT's"]], "BEB_cross_section_Å²": {"12 eV": 0.121, "15 eV": 0.91, "20 eV": 2.75, "30 eV": 5.65, "50 eV": 8.38, "70 eV": 9.22, "100 eV": 9.3, "200 eV": 7.78, "500 eV": 4.77, "1000 eV": 2.94}, "its_peak": {"eV": 86, "Å²": 9.36}, "BEB_rate_coefficient_for_Maxwellian_electrons_m³_per_s": {"kT = 2 eV": 1.3e-16, "kT = 3 eV": 1.3e-15, "kT = 5 eV": 9.7e-15, "kT = 10 eV": 5.6e-14}, "agreement": "Its first level, at 10.82 eV, is 1% above ωB97M-V's vertical ionisation energy. Its peak is 15% above that on Hartree–Fock's levels, and its rate at kT = 3 eV is 36% above theirs."}, "in_ωB97M-V": {"dipole_moment_D": 1.87, "mean_polarisability_Å³": 6.5}, "atoms_in_ωB97X-D3(BJ)_Å": "As 0.000 0.000 0.000; O 0.416 -0.645 1.594; H 0.997 -0.050 2.083; O 1.649 0.390 -0.588; H 2.092 -0.376 -0.966; O -0.308 1.693 0.400; H 0.499 2.209 0.285", "run_times": ["ωB97X-D3(BJ) relaxations of a neutral species, with its vibrations, and its single points in four functionals and with spin–orbit coupling, and its ions at that structure, its Hartree–Fock orbitals and its dipole in small fields, in PySCF (7 atoms): 339 s on 4 vCPUs (AMD EPYC).", "ωB97X-D3(BJ) single points of a neutral and its cation, with the neutral's Hartree–Fock orbitals and G0W0 levels, in PySCF (7 atoms): 43 s on 4 vCPUs (AMD EPYC)."]}